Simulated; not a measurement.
{"formula": "KSb3O4Cl2", "space_group": "Amm2", "property": "electric field gradients and quadrupole couplings", "method": {"name": "r²SCAN", "program": "dft", "known_error": "In our tests on 74 crystals, 83 quadrupole couplings of various elements lay typically 10% from the measured ones, and within 25% four times in five, though small ones can be far off."}, "notes": ["The gradients are for atoms at rest. Vzz is the tensor's principal value of largest size. A coupling is the size of eQVzz/h, for the isotope's tabulated quadrupole moment Q (Stone, IAEA, INDC(NDS)-0833, 2021). A site's number counts its element's sites in the structure's order.", "Spin–orbit coupling is left out, which can move the gradients at and beside Sb. In our tests it moved some heavy elements' by next to nothing, and Bi's in Bi₂Se₃ by over half.", "The remaining notes are on the crystal's structure and ground state.", "The gap in r²SCAN is typically 20 to 30% too narrow, by our tests."], "structure": {"cell": {"a": 5.388, "b": 5.381, "c": 12.714}, "sites": [["K", "2a", 0, 0, 0], ["Sb", "2a", 0, 0, 0.2733], ["Sb", "2b", 0.5, 0, 0.4358], ["Sb", "2b", 0.5, 0, 0.7694], ["O", "8f", 0.2624, 0.2372, 0.3525], ["Cl", "2a", 0, 0, 0.6306], ["Cl", "2b", 0.5, 0, 0.1146]], "relaxed_in": "r²SCAN", "starting_structure": "a calculated one, made by putting other elements into a structure from the Materials Project or the Crystallography Open Database and relaxing it with the learned potential PET-OMat"}, "values": {"sites": {"K": {"Vzz_1e21_V_per_m2": 1.07, "asymmetry": 0.61, "isotope": "39K", "quadrupole_coupling_size_MHz": 1.56, "highest_NQR_line_MHz": 0.826}, "Sb1": {"Vzz_1e21_V_per_m2": -19.9, "asymmetry": 0.31, "isotope": "121Sb", "quadrupole_coupling_size_MHz": 262, "highest_NQR_line_MHz": 77.1}, "Sb2": {"Vzz_1e21_V_per_m2": -31.7, "asymmetry": 0.01, "isotope": "121Sb", "quadrupole_coupling_size_MHz": 417, "highest_NQR_line_MHz": 125}, "Sb3": {"Vzz_1e21_V_per_m2": -16.2, "asymmetry": 0.36, "isotope": "121Sb", "quadrupole_coupling_size_MHz": 212, "highest_NQR_line_MHz": 62.2}, "O": {"Vzz_1e21_V_per_m2": -8.42, "asymmetry": 0.2, "isotope": "17O", "quadrupole_coupling_size_MHz": 5.21, "highest_NQR_line_MHz": 1.55}, "Cl1": {"Vzz_1e21_V_per_m2": 1.89, "asymmetry": 0.16, "Vzz_axis": "along c", "isotope": "35Cl", "quadrupole_coupling_size_MHz": 3.74, "highest_NQR_line_MHz": 1.88}, "Cl2": {"Vzz_1e21_V_per_m2": 2.08, "asymmetry": 0.3, "Vzz_axis": "along c", "isotope": "35Cl", "quadrupole_coupling_size_MHz": 4.12, "highest_NQR_line_MHz": 2.09}}}, "ground_state": {"method": "r²SCAN", "program": "dft", "energy_above_hull_meV_per_atom": 44, "magnetic_order": "none"}, "notes_on_the_results": {"notes": ["By Löwdin's projections, Cl1's p orbital along the axis of Vzz holds 1.87 electrons, and the two across it 1.88 each on average; Cl2's p orbital along the axis of Vzz holds 1.88 electrons, and the two across it 1.90 each on average. These counts move charge from anions to cations, so they compare only between sites with like neighbours, and to about 0.03 electron. In our tests an imbalance of under 0.2 electron followed the gradient poorly."]}, "run_times": {"this_property": ["r²SCAN single point with electric field gradients (10 atoms, 200 k-points): 27 s on 4 vCPUs (Intel Xeon).", "r²SCAN single point (10 atoms, 200 k-points): 33 s on 4 vCPUs (Intel Xeon).", "Together these used 4.0 vCPU-minutes."]}}